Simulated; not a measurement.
{"reaction": "[VO₂(H₂O)₄]⁺ + C₆H₆O₂ ⇌ [VO(C₆H₅O₂)(OH)(H₂O)₂]⁺ + 2 H₂O", "what": "Exchange of hydroxide, oxide or water for C₆H₆O₂, to give V(V) with 1 × catecholate, at a net charge of +1", "ligand": {"name": "catecholate", "as_a_neutral_molecule": "C₆H₆O₂", "SMILES_without_its_movable_protons,_and_with_its_donors_numbered": "[O-:1]c1ccccc1[O-:2]"}, "about": "An equilibrium in water at 25 °C and infinite dilution, of the sort that decides what wet etches, cleans and polishes dissolve and keep in solution. A complex here has one central atom, and is given in its lowest form found, with whatever number of bound waters that has. Ions and ligands are crossed to fill series, so many of these species would really precipitate, polymerise or react further, or form too slowly to be seen, and none of that is considered.", "series": ["Exchange of hydroxide, oxide or water for C₆H₆O₂, to give M(V) with 1 × catecholate, at a net charge of +1", "Exchange of hydroxide, oxide or water for L, with a charge of 0, to give V(V) with 1 × L, at a net charge of +1", "Exchange of hydroxide, oxide or water for C₆H₆O₂, to give V(V) with n × catecholate, at a net charge of +1", "Exchange of hydroxide, oxide or water for C₆H₆O₂, to give V(V) with 1 × catecholate, at a net charge of q"], "method": {"solvent": "There are two models of the water, both inside a continuum. The fuller one gives each solute 12 explicit outer waters, beyond any that are bound to its centre. The other has no outer waters. The continuum has no hydrogen bonds, and hydrates small or highly charged ions too weakly, so without outer waters a reaction that neutralises charge is often too favourable by many powers of ten.", "structures": "The learned potential OrbMol-v2, with a cheap continuum and corrections from DFT, searched the number of bound waters, the donors, the protons' places, the shape and the conformation. The lowest forms were then relaxed in B3LYP-D4 by PySCF, in C-PCM water with SMD's radii, with def2-SVP on H to F, def2-TZVP on heavier atoms (less the main groups' f functions), and diffuse functions on N, chalcogens and halogens. They were ranked by their free energy in ωB97M-V, the main method, less 8 kJ/mol for each bound water, which is our estimate of its gain from outer waters. The lowest was given outer waters, as were any close second and any likely form with one or two more bound waters, which may last only among outer ones. The lowest of those was then taken, by that method and the potential's vibrations, or by DFT's own where those were in doubt. It's used in every method. The model with no outer waters uses the form from which that cluster was begun, which needn't be its own lowest. Except under its clusters, a species is described below as it is with no outer waters.", "outer_waters": "The learned potential searched about 250 arrangements of the outer waters on that form, and B3LYP-D4 relaxed the whole of the likeliest cluster in which the solute keeps its protons and ligands. Its vibrations are from one-sided differences of DFT's forces, less the potential's estimate of their anharmonic error. A solute X has the chemical potential of X(H₂O)₁₂, less that of (H₂O)₁₂ at a twelfth of the liquid's concentration. One minimum so stands for the liquid's many arrangements. Bound waters may come off as it relaxes, which leaves more than 12 outer ones, and those further ones are subtracted at water's own chemical potential. The solute's conformation isn't searched again among the waters, so it may keep an inner hydrogen bond that they would really open. A free ligand, or an ion with only water's ligands, usually has the mean of two or three independent searches. Any CCSD(T) value with outer waters is ωB97M-V's, plus what CCSD(T) changes in the reaction without them, in which each proton is for this counted as H₃O⁺ less H₂O. There is none if a species has another form among the waters.", "free_energies": "All methods share the terms for nuclear motion: a rigid rotor with B3LYP-D4's unscaled harmonic vibrations, from differences of its forces, with Grimme's free-rotor entropy for modes under about 100 cm⁻¹. Small imaginary wavenumbers, which waters' nearly free turns often give, count as real. The terms include the spin's multiplicity and the symmetry number, which for a complex and its clusters is that of its donors on the nearest ideal polyhedron, halved if it's chiral and its ligand isn't. A linear complex has the whole molecule's, if that is larger. Other forms, conformers and orbital degeneracy aren't counted. Solutes are at 1 mol/L, and water is the pure liquid.", "stand_ins": "So it searched again, with a closed-shell element standing in for the centre, for the outer waters of [VO₂(H₂O)₄]⁺, and for the outer waters of [VO(C₆H₅O₂)(OH)(H₂O)₂]⁺. DFT relaxed both results with the real element, and the second was taken if it was clearly lower or a new form.", "energies": "Final energies are single points by PySCF, in the def2-TZVPD basis with density fitting, in SMD's continuum of water at 25 °C, with SMD18's radii for Br and I and at least 2 Å for each metal. Elements past Kr have def2's scalar-relativistic core potentials, and there is no other relativity, no spin–orbit coupling and no counterpoise correction. The second continuum is C-PCM, with 1.2 times the van der Waals radii (1.32 Å for H, and at least 2.4 Å for metals) and no surface tensions. The values in a vacuum are on the same structures. There most ions with two or more negative charges don't bind their last electrons, which only the basis holds in. CCSD(T) is a composite estimate of its basis limit in a vacuum, with ωB97M-V's solvation energy added: Hartree–Fock in quadruple zeta, MP2's correlation extrapolated from triple and quadruple zeta (both by PySCF), and Psi4's DLPNO-CCSD(T) less its local MP2 in triple zeta, with its normal cut-offs, but for a tight one on pairs and looser ones on triples. The bases are jun-cc-pV(n+d)Z for H, B to F and Al to Cl, cc-pwCVnZ for the d block, and aug-cc-pwCVnZ less its highest diffuse shell for the heavier p block, with core potentials from Cu on. The d block's outer cores and the heavier p block's d shells are correlated, and other cores are frozen. On 14 small reactions of ours, the local approximation was 0.014 eV (0.6% of their mean size) from canonical CCSD(T) on average, and at most 0.04 eV (3%), and bound every complex a little too weakly. The local approximation can err more for a metal's oxo ions than for other species. On seven such reactions it was within 0.04 eV of canonical CCSD(T) for four, and off by 1.0, 2.2 and 2.3 powers of ten for the rest, the last being for HMnO₄'s pKa with no outer waters, which it puts at −2.0 against the canonical −4.3 (about 50% off).", "water": "With outer waters, a water molecule's chemical potential is the step from (H₂O)₁₂ to (H₂O)₁₃, by the means of about 16 searches of each. Without them, it's that of one molecule in the continuum, at 55.34 mol/L.", "properties": "Charges, spins and Wiberg's bond orders are of ωB97M-V's orbitals in SMD, in intrinsic atomic orbitals that are built on the free atoms' Hartree–Fock orbitals. The frontier levels are that calculation's too, where the lowest empty one is often a diffuse state, and the dipole is about the centre of mass.", "tests": "Of 464 species that were searched again with twice the starts, 13 came out over 14 kJ/mol lower with outer waters, which is 2.5 powers of ten in a constant, and 13 as much higher. The largest fall was 25 kJ/mol. Of 925 searches of outer waters on ions that had several, 1 ended over 25 kJ/mol above their middle one, or the lower of two. Such a stray is left out, but wouldn't be noticed in a complex with a ligand, which nearly always has only one. In 189 reactions with no outer waters, ωB97M-V/def2-QZVPPD was 2.9 kJ/mol from the main method on average (4.2% of their free energies' mean size). In 189 reactions with no outer waters, ωB97M-V by Psi4 was 0.9 kJ/mol from the main method on average (1.3% of their free energies' mean size).", "runs": "The runs below include those on rival forms, whose warnings needn't apply to the forms that are used."}, "results": [{"model": "with 12 outer waters", "equation": "[VO₂(H₂O)₄]⁺ + C₆H₆O₂ ⇌ [VO(C₆H₅O₂)(OH)(H₂O)₂]⁺ + 2 H₂O", "known_error": "We found too few measured constants of this sort to check it. As a rough guide, this is the check of our binding constants. Against 553 binding constants that were measured, or follow from measured constants, ωB97M-V's values with 12 outer waters were 2.5 powers of ten off on average (50% of their mean size), with a mean error of +1.8.", "scatter": "Independent searches of one solute's outer waters scatter by about 6 kJ/mol, which here is a standard deviation of about 1.3 in the value.", "log₁₀ K of exchange": {"ωB97M-V": 2.2, "PBE0-D3(BJ)": 4.2, "r²SCAN-D4": 4.7}}, {"model": "with no outer waters", "equation": "[VO₂(H₂O)₄]⁺ + C₆H₆O₂ ⇌ [VO(C₆H₅O₂)(OH)(H₂O)₂]⁺ + 2 H₂O", "known_error": "We found too few measured constants of this sort to check it. As a rough guide, this is the check of our binding constants. Against 553 binding constants that were measured, or follow from measured constants, ωB97M-V's values with no outer waters were 9.3 powers of ten off on average (185% of their mean size), with a mean error of +9.3.", "log₁₀ K of exchange": {"ωB97M-V": 0.5, "PBE0-D3(BJ)": 2.7, "r²SCAN-D4": 3.9, "LC-ωPBE-D3(BJ)": 0.7}, "in_another_continuum": {"ωB97M-V in C-PCM": 0.9}}], "free_energy's_parts_kJ_per_mol": {"ωB97M-V energy in a vacuum": -31.2, "ωB97M-V SMD solvation": 41.8, "B3LYP-D4 nuclear motion, with spin and symmetry": -13.3, "total with no outer waters": -2.7, "ωB97M-V change to the model with outer waters": -9.6, "total with 12 outer waters": -12.3}, "species": [{"species": "[VO₂(H₂O)₄]⁺", "spin": "singlet", "coordination_number": 6, "shape": "distorted octahedral", "opposite_each_other": ["H₂O and H₂O", "H₂O and O", "H₂O and O"], "bonds_to_the_centre": [{"donor": "O", "B3LYP-D4_lengths_Å": [1.603, 1.603], "ωB97M-V_bond_orders": [1.93, 1.93]}, {"donor": "H₂O", "B3LYP-D4_lengths_Å": [2.057, 2.058, 2.253, 2.256], "ωB97M-V_bond_orders": [0.34, 0.34, 0.18, 0.18]}], "ωB97M-V_charges_e": {"V": 1.41, "H₂O, on average": 0.17, "O, on average": -0.55}, "most_positive_proton": {"on": "O", "ωB97M-V_charge_e": 0.45, "B3LYP-D4_bond_length_Å": 0.973}, "ωB97M-V_levels_eV": {"highest filled": -10.838, "lowest empty": -0.343}, "ωB97M-V_dipole_D": 14.75, "ωB97M-V_SMD_solvation_energy_kJ_per_mol": -408.0, "CCSD_T1_diagnostic": 0.0284, "B3LYP-D4_zero_point_energy_kJ_per_mol": 280.5, "symmetry_number": 2, "searched": {"relaxations by the learned potential": 264, "constitutions ranked by DFT": 20, "forms that DFT began to relax": 6}, "other_forms": [{"form": "[VO₂(H₂O)₃]⁺", "spin": "singlet", "shape": "trigonal bipyramidal", "donors": {"H₂O": 3, "O": 2}, "free_energy_above_it_with_no_outer_waters_kJ_per_mol": {"ωB97M-V": 1.6, "PBE0-D3(BJ)": -1.0, "r²SCAN-D4": 6.1, "LC-ωPBE-D3(BJ)": -2.3}}, {"form": "[VO(OH)₂(H₂O)]⁺", "spin": "singlet", "shape": "tetrahedral", "donors": {"O": 1, "H₂O": 1, "OH": 2}, "free_energy_above_it_with_no_outer_waters_kJ_per_mol": {"ωB97M-V": 14.8, "PBE0-D3(BJ)": 5.2, "r²SCAN-D4": 15.1, "LC-ωPBE-D3(BJ)": 8.6}}], "its_clusters_with_outer_waters": [{"hydrogen_bonds_given_to_the_outer_waters": 8, "hydrogen_bonds_taken_from_them": 4, "ωB97M-V_charge_on_them_e": 0.47, "B3LYP-D4_bonds_to_the_centre_Å": {"O": [1.614, 1.616], "H₂O": [2.021, 2.034, 2.223, 2.29]}, "ωB97M-V_chemical_potential_less_that_with_no_outer_waters_kJ_per_mol": -29.9}, {"hydrogen_bonds_given_to_the_outer_waters": 8, "hydrogen_bonds_taken_from_them": 4, "ωB97M-V_charge_on_them_e": 0.47, "B3LYP-D4_bonds_to_the_centre_Å": {"O": [1.613, 1.618], "H₂O": [2.015, 2.041, 2.238, 2.266]}, "ωB97M-V_chemical_potential_less_that_with_no_outer_waters_kJ_per_mol": -30.5}, {"hydrogen_bonds_given_to_the_outer_waters": 8, "hydrogen_bonds_taken_from_them": 3, "ωB97M-V_charge_on_them_e": 0.52, "B3LYP-D4_bonds_to_the_centre_Å": {"O": [1.615, 1.62], "H₂O": [2.019, 2.035, 2.179, 2.3]}, "ωB97M-V_chemical_potential_less_that_with_no_outer_waters_kJ_per_mol": -39.1}]}, {"species": "C₆H₆O₂", "spin": "singlet", "the_ligands'_movable_protons_are_on": {"phenolic O": 2}, "most_positive_proton": {"on": "O", "ωB97M-V_charge_e": 0.426, "B3LYP-D4_bond_length_Å": 0.97}, "ωB97M-V_most_negative_donor's_charge_e": -0.57, "ωB97M-V_levels_eV": {"highest filled": -8.312, "lowest empty": 1.026}, "ωB97M-V_dipole_D": 3.54, "ωB97M-V_SMD_solvation_energy_kJ_per_mol": -33.1, "CCSD_T1_diagnostic": 0.0114, "B3LYP-D4_zero_point_energy_kJ_per_mol": 284.4, "symmetry_number": 1, "searched": {"relaxations by the learned potential": 132, "constitutions ranked by DFT": 1, "forms that DFT began to relax": 2}, "its_clusters_with_outer_waters": [{"hydrogen_bonds_given_to_the_outer_waters": 2, "hydrogen_bonds_taken_from_them": 3, "ωB97M-V_charge_on_them_e": 0.05, "ωB97M-V_chemical_potential_less_that_with_no_outer_waters_kJ_per_mol": 5.6}, {"hydrogen_bonds_given_to_the_outer_waters": 2, "hydrogen_bonds_taken_from_them": 3, "ωB97M-V_charge_on_them_e": 0.03, "ωB97M-V_chemical_potential_less_that_with_no_outer_waters_kJ_per_mol": 10.7}, {"hydrogen_bonds_given_to_the_outer_waters": 2, "hydrogen_bonds_taken_from_them": 3, "ωB97M-V_charge_on_them_e": 0.04, "ωB97M-V_chemical_potential_less_that_with_no_outer_waters_kJ_per_mol": 4.7}]}, {"species": "[VO(C₆H₅O₂)(OH)(H₂O)₂]⁺", "spin": "singlet", "coordination_number": 6, "shape": "distorted octahedral", "opposite_each_other": ["H₂O and OH", "H₂O and phenolic O of C₆H₅O₂", "O and phenolic OH of C₆H₅O₂"], "bonds_to_the_centre": [{"donor": "phenolic O of C₆H₅O₂", "B3LYP-D4_lengths_Å": [1.812], "ωB97M-V_bond_orders": [0.88]}, {"donor": "phenolic OH of C₆H₅O₂", "B3LYP-D4_lengths_Å": [2.363], "ωB97M-V_bond_orders": [0.13]}, {"donor": "O", "B3LYP-D4_lengths_Å": [1.568], "ωB97M-V_bond_orders": [2.15]}, {"donor": "OH", "B3LYP-D4_lengths_Å": [1.795], "ωB97M-V_bond_orders": [0.98]}, {"donor": "H₂O", "B3LYP-D4_lengths_Å": [2.076, 2.112], "ωB97M-V_bond_orders": [0.33, 0.29]}], "ωB97M-V_charges_e": {"V": 1.47, "C₆H₅O₂": -0.22, "OH": -0.29, "H₂O, on average": 0.21, "O": -0.37}, "the_ligands'_movable_protons_are_on": {"phenolic O, bound to the centre": 1}, "most_positive_proton": {"on": "O", "ωB97M-V_charge_e": 0.452, "B3LYP-D4_bond_length_Å": 0.973}, "ωB97M-V_levels_eV": {"highest filled": -8.606, "lowest empty": -1.383}, "ωB97M-V_dipole_D": 12.68, "ωB97M-V_SMD_solvation_energy_kJ_per_mol": -337.6, "CCSD_T1_diagnostic": 0.0273, "B3LYP-D4_zero_point_energy_kJ_per_mol": 437.6, "symmetry_number": 0.5, "searched": {"relaxations by the learned potential": 176, "constitutions ranked by DFT": 32, "forms that DFT began to relax": 9}, "other_forms": [{"form": "[VO(C₆H₅O₂)(OH)(H₂O)₃]⁺", "spin": "singlet", "shape": "octahedral", "donors": {"phenolic O of C₆H₅O₂": 1, "O": 1, "OH": 1, "H₂O": 3}, "the_ligands'_movable_protons_are_on": {"phenolic O": 1}, "free_energy_above_it_with_no_outer_waters_kJ_per_mol": {"ωB97M-V": 13.4, "PBE0-D3(BJ)": 16.5, "r²SCAN-D4": 16.1, "LC-ωPBE-D3(BJ)": 15.6}}, {"form": "[VO₂(C₆H₆O₂)(H₂O)₃]⁺", "spin": "singlet", "shape": "octahedral", "donors": {"phenolic OH of C₆H₆O₂": 1, "H₂O": 3, "O": 2}, "the_ligands'_movable_protons_are_on": {"phenolic O": 1, "phenolic O, bound to the centre": 1}, "free_energy_above_it_with_no_outer_waters_kJ_per_mol": {"ωB97M-V": 31.2, "PBE0-D3(BJ)": 42.6, "r²SCAN-D4": 53.0, "LC-ωPBE-D3(BJ)": 31.7}}], "B3LYP-D4_harmonic_wavenumbers_cm⁻¹": "53 86 110 116 151 168 186 199 209 233 245 260 284 301 327 341 360 385 404 435 469 473 532 550 566 582 650 675 702 741 756 760 772 821 882 889 972 1015 1039 1074 1107 1148 1156 1245 1291 1300 1378 1492 1508 1556 1582 1636 1649 3191 3199 3207 3213 3722 3724 3734 3750 3797 3802", "B3LYP-D4_atoms_Å": "V 0.000 0.000 0.000; O 1.401 1.118 0.268; C 1.732 2.184 -0.481; C 2.799 3.030 -0.155; C 3.079 4.116 -0.987; C 2.308 4.352 -2.135; C 1.243 3.506 -2.472; C 0.965 2.431 -1.637; O -0.025 1.508 -1.819; H 3.387 2.826 0.742; H 3.906 4.786 -0.740; H 2.537 5.203 -2.780; H 0.637 3.675 -3.365; O -1.346 0.991 0.654; O -1.456 -0.930 -1.151; O 0.219 -1.061 1.133; O 1.116 -1.054 -1.450; H -0.559 1.642 -2.619; H -1.568 1.780 0.127; H -1.167 -1.344 -1.983; H -2.263 -0.422 -1.342; H 1.873 -1.549 -1.089; H 1.463 -0.522 -2.187", "forms_compared_with_outer_waters": {"about": "Each is from its own search, and as DFT left it. Their free energies are by ωB97M-V and the learned potential's vibrations, and are unsure by about 10 kJ/mol. ", "forms": [{"form": "[VO(C₆H₅O₂)(OH)(H₂O)₂]⁺", "spin": "singlet", "shape": "octahedral", "donors": {"phenolic O of C₆H₅O₂": 1, "phenolic OH of C₆H₅O₂": 1, "OH": 1, "H₂O": 2, "O": 1}, "the_ligands'_movable_protons_are_on": {"phenolic O, bound to the centre": 1}, "free_energy_kJ_per_mol": 0}, {"form": "[VO(C₆H₅O₂)(OH)(H₂O)₃]⁺", "spin": "singlet", "shape": "octahedral", "donors": {"phenolic O of C₆H₅O₂": 1, "O": 1, "OH": 1, "H₂O": 3}, "the_ligands'_movable_protons_are_on": {"phenolic O": 1}, "free_energy_kJ_per_mol": 23}]}, "its_clusters_with_outer_waters": [{"hydrogen_bonds_given_to_the_outer_waters": 6, "hydrogen_bonds_taken_from_them": 1, "ωB97M-V_charge_on_them_e": 0.54, "B3LYP-D4_bonds_to_the_centre_Å": {"phenolic O of C₆H₅O₂": [1.862], "phenolic OH of C₆H₅O₂": [2.301], "O": [1.578], "OH": [1.773], "H₂O": [2.018, 2.072]}, "ωB97M-V_chemical_potential_less_that_with_no_outer_waters_kJ_per_mol": -53.9}], "the_first_cluster's_B3LYP-D4_atoms_Å": "V 0.000 0.000 0.000; O 1.560 0.940 0.388; C 2.103 1.874 -0.415; C 3.309 2.518 -0.120; C 3.821 3.455 -1.027; C 3.135 3.740 -2.216; C 1.926 3.098 -2.517; C 1.415 2.174 -1.609; O 0.272 1.465 -1.753; H 3.833 2.277 0.806; H 4.762 3.963 -0.803; H 3.545 4.467 -2.921; H 1.390 3.305 -3.445; O -1.214 1.128 0.630; O -1.441 -0.729 -1.211; O 0.076 -1.075 1.153; O 1.118 -1.150 -1.313; H -0.277 1.648 -2.591; H -1.540 1.910 0.098; H -1.222 -1.270 -2.031; H -2.162 -0.090 -1.483; H 2.047 -1.352 -0.995; H 1.276 -0.796 -2.224; O -1.225 1.831 -3.809; H -2.058 1.475 -3.428; H -0.882 1.144 -4.433; O 3.426 -0.578 1.806; H 4.138 -0.001 2.121; H 2.749 0.033 1.440; O 3.273 -3.052 -3.190; H 3.430 -2.791 -2.261; H 2.632 -3.777 -3.139; O -2.376 3.136 -0.676; H -2.918 3.728 -0.102; H -1.965 3.698 -1.377; O -1.067 -2.112 -3.426; H -1.922 -2.469 -3.712; H -0.792 -1.488 -4.139; O 4.445 0.478 -2.513; H 5.282 0.405 -2.997; H 4.454 1.368 -2.121; O -0.078 -0.211 -5.165; H 0.832 -0.270 -4.775; H 0.023 -0.328 -6.122; O 2.167 -0.562 -3.748; H 2.519 -1.483 -3.721; H 2.921 -0.015 -3.435; O -3.920 4.672 0.997; H -3.409 5.297 1.537; H -4.568 5.227 0.534; O 3.679 -1.566 -0.753; H 4.045 -0.823 -1.284; H 3.749 -1.282 0.190; O -3.227 1.017 -2.091; H -4.176 0.825 -2.114; H -3.106 1.832 -1.537; O -1.306 4.466 -2.828; H -1.184 3.642 -3.346; H -0.406 4.788 -2.664"}], "run_times": ["a search by a learned potential (OrbMol-v2, with a cheap continuum), with single points by B3LYP-D4 in C-PCM water in PySCF, 3 runs (3 to 15 atoms): 18 to 154 s each on 8 vCPUs (AMD EPYC).", "relaxation of the likeliest forms by B3LYP-D4 in C-PCM water, in PySCF (15 atoms): 231 s on 8 vCPUs (AMD EPYC).", "a search by a learned potential (OrbMol-v2, with a cheap continuum), with single points and forces by B3LYP-D4 in C-PCM water in PySCF, 2 runs (18 to 29 atoms): 190 to 1,796 s each on 8 vCPUs (AMD EPYC).", "relaxation of the likeliest forms by B3LYP-D4 in C-PCM water, in PySCF, 2 runs (3 to 14 atoms): 17 to 51 s each on 4 vCPUs (AMD EPYC).", "vibrations by B3LYP-D4 in C-PCM water, in PySCF, 4 runs (3 to 14 atoms): 5 to 352 s each on 4 vCPUs (AMD EPYC).", "def2-TZVPD single points in PySCF, in four functionals in SMD water, and in ωB97M-V also in C-PCM and a vacuum, 9 runs (3 to 23 atoms): 11 to 1,457 s each on 4 vCPUs (AMD EPYC, Intel Xeon).", "vibrations by B3LYP-D4 in C-PCM water, in PySCF, 4 runs (15 to 26 atoms): 190 to 1,204 s each on 16 vCPUs (AMD EPYC, Intel Xeon).", "a search for forms with more bound waters by a learned potential (OrbMol-v2, with a cheap continuum), with single points by B3LYP-D4 in C-PCM water in PySCF, 2 runs (18 to 29 atoms): 81 to 139 s each on 8 vCPUs (AMD EPYC).", "a search of outer waters by a learned potential (OrbMol-v2, with a cheap continuum), 8 runs (50 to 62 atoms): 616 to 1,938 s each on 32 vCPUs (AMD EPYC, Intel Xeon).", "relaxation with outer waters by B3LYP-D4 in C-PCM water, in PySCF, 11 runs (50 to 59 atoms): 470 to 1,199 s each on 16 vCPUs (AMD EPYC, Intel Xeon).", "a search of outer waters by a learned potential (OrbMol-v2, with a cheap continuum), with a closed-shell stand-in for the centre, 5 runs (51 to 62 atoms): 769 to 2,348 s each on 32 vCPUs (AMD EPYC, Intel Xeon).", "vibrations with outer waters by B3LYP-D4 in C-PCM water, in PySCF, 15 runs (50 to 59 atoms): 1,084 to 2,650 s each on 32 vCPUs (AMD EPYC, Intel Xeon).", "def2-TZVPD single points in PySCF, in three functionals in SMD water, 6 runs (50 to 51 atoms): 753 to 1,316 s each on 16 vCPUs (AMD EPYC, Intel Xeon).", "relaxation of the likeliest forms by B3LYP-D4 in C-PCM water, in PySCF (29 atoms): 1,043 s on 16 vCPUs (Intel Xeon).", "def2-TZVPD single points in PySCF, in four functionals in SMD water, and in ωB97M-V also in C-PCM and a vacuum, 2 runs (26 atoms): 816 to 892 s each on 8 vCPUs (AMD EPYC).", "def2-TZVPD single points in PySCF, in three functionals in SMD water, 2 runs (59 to 62 atoms): 1,436 to 1,492 s each on 32 vCPUs (AMD EPYC).", "relaxation with outer waters by B3LYP-D4 in C-PCM water, in PySCF, 2 runs (62 atoms): 976 to 1,120 s each on 32 vCPUs (AMD EPYC, Intel Xeon)."]}